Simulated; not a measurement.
{"formula": "ZrCuGeSb", "space_group": "P4/nmm", "property": "electric field gradients and quadrupole couplings", "method": {"name": "r²SCAN", "program": "dft", "known_error": "In our tests on 74 crystals, 83 quadrupole couplings of various elements lay typically 10% from the measured ones, and within 25% four times in five, though small ones can be far off."}, "notes": ["The gradients are for atoms at rest. Vzz is the tensor's principal value of largest size. A coupling is the size of eQVzz/h, for the isotope's tabulated quadrupole moment Q (Stone, IAEA, INDC(NDS)-0833, 2021).", "Spin–orbit coupling is left out, which can move the gradients at and beside Sb. In our tests it moved some heavy elements' by next to nothing, and Bi's in Bi₂Se₃ by over half."], "caution": "Some of these results are doubtful; see the notes after them.", "values": {"sites": {"Zr": {"Vzz_1e21_V_per_m2": 0.93, "asymmetry": 0.0, "isotope": "91Zr", "quadrupole_coupling_size_MHz": 3.96, "highest_NQR_line_MHz": 1.19}, "Cu": {"Vzz_1e21_V_per_m2": 1.43, "asymmetry": 0.0, "Vzz_axis": "along c", "isotope": "63Cu", "quadrupole_coupling_size_MHz": 7.63, "highest_NQR_line_MHz": 3.82}, "Ge": {"Vzz_1e21_V_per_m2": -15.6, "asymmetry": 0.0, "isotope": "73Ge", "quadrupole_coupling_size_MHz": 73.8, "highest_NQR_line_MHz": 12.3}, "Sb": {"Vzz_1e21_V_per_m2": 12.9, "asymmetry": 0.0, "isotope": "121Sb", "quadrupole_coupling_size_MHz": 169, "highest_NQR_line_MHz": 50.7}}}, "structure": {"origin_choice": 2, "cell": {"a": 3.869, "c": 10.045}, "sites": [["Zr", "2c", 0.25, 0.25, 0.2863], ["Cu", "2a", 0.75, 0.25, 0], ["Ge", "2b", 0.75, 0.25, 0.5], ["Sb", "2c", 0.25, 0.25, 0.8208]], "relaxed_in": "r²SCAN", "starting_structure": "a calculated one from the Alexandria database"}, "ground_state": {"method": "r²SCAN", "program": "dft", "energy_above_hull_meV_per_atom": 41, "magnetic_order": "none"}, "notes_on_the_results": {"notes": ["By Löwdin's projections, Cu's d orbitals hold 9.79 electrons, and dxy + dx²−y² − (dxz + dyz)/2 − dz² is +0.02, with z along the axis of Vzz. These counts move charge from anions to cations, so they compare only between sites with like neighbours, and to about 0.03 electron. A positive imbalance makes Vzz more positive, but uneven p orbitals, which aren't counted, often outweigh it.", "At Zr, Ge and Sb, a coarser mesh of k-points may change the gradient by up to a quarter, or by 0.04 × 10²¹ V/m² where it is small."]}, "run_times": {"this_property": ["r²SCAN single point with electric field gradients (8 atoms, 2,700 k-points): 18 s on 16 vCPUs (AMD EPYC).", "r²SCAN single point with electric field gradients (8 atoms, 1,296 k-points): 24 s on 4 vCPUs (AMD EPYC).", "r²SCAN single point (8 atoms, 588 k-points): 20 s on 4 vCPUs (AMD EPYC).", "Together these used 7.7 vCPU-minutes."]}}